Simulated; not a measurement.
{"formula": "K2AgAuCl6", "space_group": "C2/m", "property": "band gap", "method": {"name": "HSE06, without phonons or spin–orbit coupling, but for the values that name the coupling", "program": "dft", "known_error": "In our one test on a compound with trivalent Cu, Ag or Au, the mixed-valent AgO, HSE06's gap was a few tenths of an eV narrower than the measured one, though it often overstates other metals' gaps between d levels."}, "notes": ["HSE06's band edges were sought on its k-mesh, at points where the ground state's bands lie at or near their edges, and where its own levels pointed to a narrower gap. So a place that symmetry doesn't fix is usually taken from those bands, and is only rough.", "The change that spin–orbit coupling makes to the gap is from HSE06 made self-consistent with it.", "Coordinates of k are in the reciprocal axes of the conventional cell."], "structure": {"cell": {"a": 9.841, "b": 10.106, "c": 6.981, "beta": 129.9}, "sites": [["K", "4g", 0, 0.2489, 0], ["Ag", "2c", 0, 0, 0.5], ["Au", "2d", 0, 0.5, 0.5], ["Cl", "4h", 0, 0.2676, 0.5], ["Cl", "4i", 0.1709, 0, 0.9472], ["Cl", "4i", 0.3264, 0, 0.6198]], "relaxed_in": "r²SCAN+rVV10", "starting_structure": "a calculated one from the Alexandria database"}, "values": {"band_gap_eV": 0.97, "gap_type": "indirect", "valence_top_at": "near k = (0, 0.25, 0)", "conduction_bottom_at": "zone-boundary point k = (0.5, 0.5, −0.5)", "least_direct_gap_eV": 1.12, "least_direct_gap_at": "near k = (0.44, 0.44, −0.25)", "band_gap_with_spin_orbit_eV": 1.02, "least_direct_gap_with_spin_orbit_eV": 1.17}, "ground_state": {"method": "r²SCAN+rVV10", "program": "dft", "energy_above_hull_meV_per_atom": 7, "band_gap_eV": 0.41, "band_gap_with_spin_orbit_eV": 0.43, "magnetic_order": "none"}, "notes_on_the_results": {"notes": ["In hindsight, the test on AgO probably shows no error of HSE06's."]}, "run_times": {"this_property": ["HSE06 single point with band energies, 2 runs (10 atoms): 16 s (16 k-points, bands at 3 k-points) and 43 s (60 k-points, bands at 4 k-points) on 16 vCPUs (Intel Xeon).", "HSE06 single point (10 atoms, 60 k-points): 24 s on 16 vCPUs (Intel Xeon).", "HSE06+SOC single point with band energies (10 atoms, 16 k-points, bands at 3 k-points): 1.8 min on 16 vCPUs (Intel Xeon).", "Together these used 51 vCPU-minutes."]}}